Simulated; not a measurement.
{"formula": "SrHf2Pt2", "space_group": "I4/mmm", "property": "plasma frequency and Fermi velocity", "method": {"name": "r²SCAN", "program": "The DFT code and BoltzTraP2 26.3.1", "known_error": "In our tests on 28 metals, its plasma frequencies missed the measured ones by 13% in the median and were mostly too high, most of all in the magnets Fe and FeSn, at 1.7 and 2.6 times the measured."}, "notes": ["BoltzTraP2 interpolated the bands from 399 irreducible k-points. The sums over the Fermi surface are at 300 K, without spin–orbit coupling. The plasma frequency is Drude's, unscreened. All electrons are taken to have one mean free path λ, which isn't calculated. Correlations that make electrons heavier are left out."], "structure": {"cell": {"a": 4.627, "c": 10.923}, "sites": [["Sr", "2a", 0, 0, 0], ["Hf", "4d", 0, 0.5, 0.25], ["Pt", "4e", 0, 0, 0.3752]], "relaxed_in": "r²SCAN", "starting_structure": "a calculated one from the Alexandria database"}, "values": {"plasma_frequency_eV": 3.36, "rms_fermi_velocity_1e5_m_per_s": 4.27, "resistivity_times_mean_free_path_1e-16_ohm_m2": 20.1, "lowest_plasma_frequency_eV": 2.99, "highest_plasma_frequency_eV": 3.53, "resistivity_times_mean_free_path_along_best_axis_1e-16_ohm_m2": 18.6, "resistivity_times_mean_free_path_along_worst_axis_1e-16_ohm_m2": 24.1}, "ground_state": {"method": "r²SCAN", "program": "dft", "energy_above_hull_meV_per_atom": 67, "magnetic_order": "none"}, "notes_on_the_results": {"notes": ["The plasma frequency is 3.53 eV in the ab plane and 2.99 along c, with a root mean square of 3.36. On their own k-mesh, these sums have 0.55 states per eV and atom at the Fermi level.", "The resistivity times λ is 18.6 × 10⁻¹⁶ Ω m² in the ab plane and 24.1 along c, with a harmonic mean of 20.1."]}, "run_times": {"this_property": ["r²SCAN single point with band energies, 4 runs (5 atoms, 400 k-points): from 8 s (bands at 66 k-points) to 32 s (bands at 320 k-points) on 4 vCPUs, summing to 72 s.", "r²SCAN single point with band energies (5 atoms, 400 k-points, bands at 399 k-points): 10 s on 16 vCPUs (AMD EPYC).", "BoltzTraP2, band interpolation and Boltzmann transport, 3 runs (5 atoms, 4 bands): from 4 s (66 irreducible k-points) to 6 s (399 irreducible k-points) on 4 vCPUs (Intel Xeon), summing to 14 s.", "Together these used 8.4 vCPU-minutes."]}}